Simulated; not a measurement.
{"property": "binding energies and charge levels of a defect pair", "host": "θ-Al₂O₃", "formula": "Al2O3", "space_group": "C2/m", "defect": "N on a site of O next to an interstitial H", "symbol": "N_O–H_i", "method": "The defects' values and the gaps are calculated by DFT, and not measured. The main ones are the hybrid HSE06's, with PBE0's and r²SCAN's beside them where those were obtained. The program is the DFT code, a plane-wave PAW code, at 420 eV, with one mean-value k-point in each supercell. In every functional the cell is held at r²SCAN's lattice, and the host's sites and the distances between them are r²SCAN's. At each charge r²SCAN relaxed many starts in the small cell (sites, bonds made or broken, spins and random moves), and the best of those in the main cell. HSE06 then relaxed the best few at the charges that might be stable, with further starts where a carrier might settle on one atom. PBE0, whose gap is wider, relaxed HSE06's lowest states again. Charged cells have Kumagai and Oba's correction (Phys. Rev. B 89, 195205), by our own code, with the static permittivity. Band edges are the perfect crystal's in the same functional, a hybrid's from a coarse mesh plus r²SCAN's change to a fine one, and they aren't shifted to the measured gap. As a check of the size, r²SCAN's lowest structures were relaxed again in the large cell. There is no spin–orbit coupling, dispersion term or vibrational energy. Each run's spin is collinear and fixed. Open shells with no net spin were tried only on dangling bonds in a covalent crystal, or where some moments had turned over by themselves. Holes on separate anions were mostly tried only with parallel spins, so their net spin is undecided.", "known_error": "Against 60 measured levels of pairs, most of them in Si and none a deep one in an oxide, this method's HSE06 missed by 0.09 eV on average and by at most 0.42, so close levels or spins may be in the wrong order, and 14 of the 60 came out metastable or at or beyond a band's edge. Against 18 measured binding energies HSE06 missed by 0.21 eV on average and by at most 0.74, nearly always binding too strongly. Other functionals' values weren't checked against measurements. Levels in wide-gap oxides and nitrides are probably less sure, since they move with the share of exact exchange. The large cell moved about 95% of r²SCAN's levels and bindings by 0.09 eV or less, though it tends to move a layered host's further. Searching 61 defects again, with three times the random moves, found a lower state in HSE06 for 5 of them, by 0.2 to 0.5 eV, and at 7 of 183 stable charges.", "definitions": "The two parts are nearest neighbours of their kinds of site, and an interstitial lies beside its partner or on an atom beside it. A binding energy is the separate parts' energy less the pair's, so it's positive where they attract. At a fixed charge the parts share it in the cheapest way that their counted states allow, which may leave a hole (h⁺) or an electron (e⁻) to the crystal. At a given Fermi level each has its own stable charge, and electrons come and go at that level. A neutral defect is the lowest of its neutral state and its charged ones with their carriers given to the crystal, at the band's edge or self-trapped. Each charge has the lowest sites, shape and spin that were found for it, so a level may join states on unlike sites. Levels are thermodynamic. Stable charges, structures and unlabelled values are HSE06's. A level at or just beyond an edge is of a localised state, and may lie inside the real gap, above all where HSE06's is too narrow. Another functional's values are for the same charges, from its own valence band, and may lie outside its own gap. They're left out where no such state was obtained in it, or its lowest isn't counted. A state isn't counted if a carrier has over 30% of its weight spread on the far half of the atoms, so shallow, hydrogen-like levels are missing, and such a donor or acceptor shows as charged across the gap. Nor is one in which the host breaks down at an extreme charge, by joining its anions with more holes than the parts bring or by further atoms leaving their sites, though most that have a milder charge's shape do count, as do most pairs with v_O at +2. Such states weren't searched in full. A state's energy is its cell's less the perfect cell's, with its electrons exchanged at the valence band's top and no reservoir for its atoms. Its nearest atoms are in Å from its middle. An atom's moment is the spin in its share of the cell, which can be a neighbour's dangling bond's. A small v is a vacancy.", "notes_with_values_in_HSE06_unless_they_name_another_method": ["Some of these results are doubtful; see the notes after them."], "band_gap_eV": {"HSE06": 6.57, "PBE0": 7.32, "r2SCAN": 5.55}, "binding_energies": {"at_fixed_charge": [{"reaction": "N_O(+1) + H_i(+1) → N_O–H_i(+2)", "binding_eV": {"HSE06": -0.3, "PBE0": -0.3, "r2SCAN": -0.3, "r2SCAN_in_the_large_cell": -0.29}}, {"reaction": "N_O(-1) + H_i(+1) → N_O–H_i(0)", "binding_eV": {"HSE06": 2.14, "PBE0": 2.14, "r2SCAN": 2.19, "r2SCAN_in_the_large_cell": 2.19}}, {"reaction": "N_O(-1) + H_i(-1) → N_O–H_i(-2)", "binding_eV": {"HSE06": -0.78, "PBE0": -0.78, "r2SCAN": -0.79, "r2SCAN_in_the_large_cell": -0.78}}], "by_fermi_level_in_HSE06": [{"fermi_level": "the valence band's top", "reaction": "N_O(+3) + H_i(+1) + 2 e⁻ → N_O–H_i(+2)", "doubt": "Undecided, since in HSE06 it would move by -0.4 eV with the rearranged states that aren't counted.", "binding_eV": {"HSE06": -1.27}}, {"fermi_level": "mid-gap", "reaction": "N_O(-1) + H_i(+1) → N_O–H_i(0)", "binding_eV": {"HSE06": 2.14}}, {"fermi_level": "the conduction band's bottom", "reaction": "N_O(-1) + H_i(-1) → N_O–H_i(-2)", "binding_eV": {"HSE06": -0.78}}], "between_neutral_defects_in_HSE06": {"binding_eV": {"HSE06": 4.9}, "with_their_carriers_in_the_crystal": []}}, "stable_charges_in_HSE06": [2, 0, -2], "charge_transition_levels": [{"transition": "(+2/0)", "above_valence_band_eV": {"HSE06": 0.76, "PBE0": 1.15, "r2SCAN": -0.16, "r2SCAN_in_the_large_cell": -0.15}, "below_conduction_band_in_HSE06_eV": 5.81}, {"transition": "(0/-2)", "above_valence_band_eV": {"HSE06": 5.8, "PBE0": 6.2, "r2SCAN": 4.95, "r2SCAN_in_the_large_cell": 4.94}, "below_conduction_band_in_HSE06_eV": 0.77}], "levels_of_metastable_charges_between": [{"transition": "(+2/+1)", "above_valence_band_eV": {"HSE06": 0.97, "r2SCAN": -0.07}, "below_conduction_band_in_HSE06_eV": 5.6}, {"transition": "(+1/0)", "above_valence_band_eV": {"HSE06": 0.55, "r2SCAN": -0.25}, "below_conduction_band_in_HSE06_eV": 6.02}, {"transition": "(-1/-2)", "above_valence_band_eV": {"HSE06": 4.73, "r2SCAN": 3.93}, "below_conduction_band_in_HSE06_eV": 1.84}], "parts_alone": {"N_O": {"stable_charges_in_HSE06": [3, 2, 1, 0, -1], "charge_transition_levels": [{"transition": "(+3/+2)", "above_valence_band_eV": {"HSE06": 0.41, "PBE0": 0.79, "r2SCAN": -0.63, "r2SCAN_in_the_large_cell": -0.67}, "below_conduction_band_in_HSE06_eV": 6.16}, {"transition": "(+2/+1)", "above_valence_band_eV": {"HSE06": 0.57, "PBE0": 0.96, "r2SCAN": -0.34, "r2SCAN_in_the_large_cell": -0.33}, "below_conduction_band_in_HSE06_eV": 6.0}, {"transition": "(+1/0)", "above_valence_band_eV": {"HSE06": 1.3, "PBE0": 1.69, "r2SCAN": 0.27, "r2SCAN_in_the_large_cell": 0.28}, "below_conduction_band_in_HSE06_eV": 5.27}, {"transition": "(0/-1)", "above_valence_band_eV": {"HSE06": 2.65, "PBE0": 3.05, "r2SCAN": 1.9, "r2SCAN_in_the_large_cell": 1.9}, "below_conduction_band_in_HSE06_eV": 3.92}]}, "H_i": {"stable_charges_in_HSE06": [1, -1], "charge_transition_levels": [{"transition": "(+1/-1)", "above_valence_band_eV": {"HSE06": 4.34, "PBE0": 4.74, "r2SCAN": 3.46, "r2SCAN_in_the_large_cell": 3.46}, "below_conduction_band_in_HSE06_eV": 2.23}], "levels_of_metastable_charges_between": [{"transition": "(+1/0)", "above_valence_band_eV": {"HSE06": 5.41, "r2SCAN": 4.41}, "below_conduction_band_in_HSE06_eV": 1.15}, {"transition": "(0/-1)", "above_valence_band_eV": {"HSE06": 3.27, "r2SCAN": 2.51}, "below_conduction_band_in_HSE06_eV": 3.3}]}}, "states": [{"method": "HSE06", "charge": 4, "stable_for_fermi_levels_eV": null, "net_spin_μB": 0, "structure": "One H lies between the sites, with 1 O at 1.04 Å. One N lies between the sites, with 2 O at 1.46 Å and 2 Al at 1.91 to 2.02 Å. A 4-fold site of O is empty, 2.33 Å from the H and 1.44 Å from the N. Those two atoms are 3.31 Å apart.", "energy_eV": {"HSE06": 167.318}, "of_which_Kumagai_Oba_correction_eV": 3.088}, {"method": "HSE06", "charge": 3, "stable_for_fermi_levels_eV": null, "net_spin_μB": 1, "structure": "One H lies between the sites, with 1 O at 1.05 Å. One N lies between the sites, with 1 O at 1.41 Å and 2 Al at 1.91 Å. A 4-fold site of O is empty, 2.32 Å from the H and 1.20 Å from the N. Those two atoms are 3.18 Å apart. Its largest moments, in μB, are 0.75 on N and 0.10 on O.", "energy_eV": {"HSE06": 167.509}, "of_which_Kumagai_Oba_correction_eV": 1.782}, {"method": "HSE06", "charge": 2, "stable_for_fermi_levels_eV": [0.0, 0.76], "net_spin_μB": 0, "structure": "One H lies between the sites, with 1 O at 0.97 Å. One N lies 0.56 Å from a 3-fold site of O, with 1 O at 1.55 Å and 3 Al at 1.90 to 2.00 Å. Those two atoms are 3.14 Å apart.", "energy_eV": {"HSE06": 166.643}, "of_which_Kumagai_Oba_correction_eV": 0.799, "nearest_atoms": ["H 1.35 -0.01 0.80", "N -1.35 0.01 -0.80", "O 2.31 0.01 0.66", "O -1.02 0.01 -2.32", "Al -0.49 -1.50 -0.05", "Al -0.49 1.53 -0.04", "Al -3.34 0.01 -0.63", "O -0.09 -1.38 1.66", "O -0.09 1.42 1.66", "Al 2.85 0.02 2.44", "O 0.90 -1.44 -1.18", "O 0.89 1.46 -1.18", "Al 2.72 -1.54 -0.65", "Al 2.71 1.56 -0.64"], "next_state_found": {"method": "HSE06", "higher_by_eV": {"HSE06": 0.1}, "net_spin_μB": 0, "structure": "One N lies 0.59 Å from a 3-fold site of O, with 1 O at 1.55 Å and 3 Al at 1.86 to 2.00 Å. One H lies between the sites, with 1 O at 0.98 Å. Those two atoms are 3.39 Å apart."}}, {"method": "HSE06", "charge": 1, "stable_for_fermi_levels_eV": null, "net_spin_μB": 1, "structure": "One H lies between the sites, with 1 O at 1.06 Å. One N lies on a 3-fold site of O, with 3 Al at 1.81 to 1.91 Å. Those two atoms are 3.14 Å apart. Its largest moments, in μB, are 0.84 on N.", "energy_eV": {"HSE06": 167.61}, "of_which_Kumagai_Oba_correction_eV": 0.21}, {"method": "HSE06", "charge": 0, "stable_for_fermi_levels_eV": [0.76, 5.8], "net_spin_μB": 0, "structure": "One H lies between the sites, with 1 N at 1.01 Å, 5 Al at 2.21 to 2.43 Å and 4 O at 2.22 to 2.51 Å. One N lies on a 3-fold site of O, with 1 H at 1.01 Å and 3 Al at 1.82 to 1.93 Å. Those two atoms are 1.01 Å apart.", "energy_eV": {"HSE06": 168.163}, "of_which_Kumagai_Oba_correction_eV": 0, "nearest_atoms": ["H 0.50 0.00 -0.08", "N -0.50 0.00 0.08", "Al -1.04 0.00 -1.66", "Al -0.87 -1.47 1.27", "Al -0.87 1.47 1.27", "O 1.88 1.45 -1.05", "O 1.88 -1.45 -1.05", "Al 2.29 -1.47 0.66", "Al 2.29 1.47 0.66", "O 0.98 -1.47 1.90", "O 0.98 1.47 1.90"], "next_state_found": {"method": "HSE06", "higher_by_eV": {"HSE06": 0.14}, "net_spin_μB": 0, "structure": "One H lies between the sites, with 1 N at 1.02 Å and 1 O at 1.64 Å. One N lies on a 3-fold site of O, with 1 H at 1.02 Å and 3 Al at 1.82 to 1.91 Å. Those two atoms are 1.02 Å apart."}}, {"method": "HSE06", "charge": -1, "stable_for_fermi_levels_eV": null, "net_spin_μB": 1, "structure": "One H lies between the sites, with 1 N at 1.09 Å, 5 Al at 2.17 to 2.36 Å and 4 O at 2.38 to 2.39 Å. One N lies on a 3-fold site of O, with 1 H at 1.09 Å and 3 Al at 1.80 to 1.91 Å. Those two atoms are 1.09 Å apart. Its largest moments, in μB, are 0.27 on H, 0.14 on Al, 0.14 on Al and 0.12 on N.", "energy_eV": {"HSE06": 175.038}, "of_which_Kumagai_Oba_correction_eV": 0.183}, {"method": "HSE06", "charge": -2, "stable_for_fermi_levels_eV": [5.8, 6.57], "net_spin_μB": 0, "structure": "One N lies on a 4-fold site of O, with 4 Al at 1.82 to 1.91 Å and 1 H at 2.32 Å. One H lies between the sites, with 2 Al at 1.60 to 1.66 Å. Those two atoms are 2.32 Å apart.", "energy_eV": {"HSE06": 179.764}, "of_which_Kumagai_Oba_correction_eV": 0.776, "nearest_atoms": ["N -0.17 0.77 0.85", "H 0.17 -0.77 -0.85", "Al 1.09 -2.02 -0.50", "Al 1.07 0.56 -0.46", "Al -0.29 2.13 2.12", "Al -1.92 0.74 0.17", "Al -0.30 -0.67 2.11", "O -1.90 -0.74 -0.98", "O 0.85 -2.26 -2.27", "O 0.84 0.79 -2.25", "O 2.28 -0.74 -0.14", "O -0.16 -2.26 0.83", "O -0.66 0.73 3.36", "Al 1.07 -0.73 -3.28", "O -2.18 2.27 1.53"], "next_state_found": {"method": "HSE06", "higher_by_eV": {"HSE06": 0.32}, "net_spin_μB": 0, "structure": "One H lies between the sites, with 2 Al at 1.64 Å. One N lies 0.45 Å from a 3-fold site of O, with 4 Al at 1.78 to 1.96 Å and 1 H at 2.21 Å. Those two atoms are 2.21 Å apart. Of the host's other atoms, these have drawn together: Al–Al from 3.49 to 2.81 Å. Of the host's other atoms, these have drawn apart: Al–O from 1.80 to 2.56 Å."}}], "search": {"charges_tried": [-4, -3, -2, -1, 0, 1, 2, 3, 4], "r2SCAN_relaxations_in_the_small_cell": 595, "r2SCAN_relaxations_in_the_main_cell": 62, "HSE06_relaxations": 32}, "host_crystal": {"lattice": "relaxed in r²SCAN", "primitive_cell_Å": ["0.0000 2.9092 0.0000", "-1.3529 0.0000 5.4543", "5.9033 -1.4546 -0.0127"], "atoms_Å": ["Al 0.6674 0.0000 1.6106", "Al 3.8830 1.4546 3.8310", "Al 3.7904 0.0000 0.9883", "Al 0.7599 1.4546 4.4533", "O 1.0732 0.0000 3.3170", "O 3.4771 1.4546 2.1246", "O 1.9574 0.0000 0.3608", "O 2.5929 1.4546 5.0808", "O 4.8216 0.0000 4.1177", "O -0.2713 1.4546 1.3239"], "static_permittivity_in_r2SCAN_xx_yy_zz": [8.1, 8.5, 8.4], "supercells": {"small": {"atoms": 100, "nearest_image_Å": 10.2}, "main": {"atoms": 190, "nearest_image_Å": 12.9, "matrix": [[4, -1, 0], [1, -1, -2], [3, 2, 1]], "k_point": [0.188, 0.353, 0.25]}, "large": {"atoms": 380, "nearest_image_Å": 16.2}}}, "notes_on_the_results": {"notes_with_values_in_HSE06_unless_they_name_another_method": ["N_O–H_i(+4) has a state in which atoms of the host have joined or left their sites, which isn't counted, whether the host or a guest holds the further holes. It would lie under the less positive charges for a Fermi level below 0.10 eV.", "N_O(+4) has a state in which atoms of the host have joined or left their sites, which isn't counted, whether the host or a guest holds the further holes. It would lie under the less positive charges for a Fermi level below 0.47 eV.", "N_O(+5) has a state in which atoms of the host have joined or left their sites, which isn't counted, whether the host or a guest holds the further holes. It would lie under the less positive charges for a Fermi level below 0.30 eV."]}, "run_times": ["search of many r²SCAN relaxations, four at a time, in the small cell, 12 runs (100 to 101 atoms): 654 to 1,580 s each on 16 vCPUs (AMD EPYC).", "r²SCAN relaxation, in the main cell, 63 runs: 33 to 180 s each on 8 vCPUs (AMD EPYC, Intel Xeon).", "HSE06 band edges, in the primitive cell (10 atoms): 11 s on 32 vCPUs (AMD EPYC).", "r²SCAN band edges, in the primitive cell, 2 runs (10 atoms): 6 to 38 s each on 32 vCPUs (AMD EPYC).", "HSE06 relaxation, in the main cell, 33 runs: 5 to 18 s each on one H100.", "r²SCAN relaxation, in the large cell, 4 runs: 4 to 6 s each on one H100.", "PBE0 relaxation, in the main cell, 4 runs: 5 s each on one H100.", "PBE0 band edges, in the primitive cell (10 atoms): 12 s on 32 vCPUs (AMD EPYC)."]}